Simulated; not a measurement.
{"formula": "MnCo5Ga4", "space_group": "P4/mmm", "property": "magnetic moments under pressure", "method": {"name": "r²SCAN, from cells of slightly less and more volume with the shape and atoms relaxed, at 0 K", "program": "dft", "known_error": "In our tests of r²SCAN on three strongly magnetic metals, the net moment's fall with pressure was within 12% of the measured one in two of them, but three times too small in YFe₂, and in 29 crystals whose d ln m/d ln V was 1 or more, another meta-GGA found no magnetic order in half, and typically differed by a factor of two in the rest."}, "notes": ["The remaining notes are on the crystal's structure and ground state.", "r²SCAN puts the magnetic metals Cr, Fe and Co too low in energy beside many of their compounds, so one that has been made can seem unstable, most of all where that element is among its competing phases.", "r²SCAN can give a metal moments that are too large, or that the real one lacks, and can choose the wrong order."], "values": {"log_moment_slope_with_log_volume": 1.63, "hydrostatic_bulk_modulus_GPa": 175}, "structure": {"cell": {"a": 2.887, "c": 14.03}, "sites": [["Mn", "1a", 0, 0, 0], ["Co", "1d", 0.5, 0.5, 0.5], ["Co", "2h", 0.5, 0.5, 0.1017], ["Co", "2h", 0.5, 0.5, 0.3012], ["Ga", "2g", 0, 0, 0.1981], ["Ga", "2g", 0, 0, 0.4]], "relaxed_in": "r²SCAN", "starting_structure": "a calculated one from the Alexandria database"}, "ground_state": {"method": "r²SCAN", "program": "dft", "energy_above_hull_meV_per_atom": 12, "magnetic_order": "ferrimagnetic"}, "notes_on_the_results": {"notes": ["With 2% less and more volume (steps of 0.02 in ln V), and the shape and atoms relaxed, in the same magnetic order, the pressure changes by +3.69 and −3.32 GPa, which is a bulk modulus of 175 GPa. Each 1% of volume changes a by 0.37% and c by 0.26%.", "The integral of the spin density's size, which is 0.86 μB per atom, changes by −3.23% when squeezed and by +3.30% when stretched, so d ln m/d ln V is 1.63. The net moment changes by +0.010 and −0.021 μB per formula unit."]}, "run_times": {"this_property": ["r²SCAN relaxation in a fixed cell, 5 runs (10 atoms, 864 k-points, spin-polarised): from 18 s (1 step) to 78 s (3 steps) on 16 vCPUs, summing to 2.8 min."]}}